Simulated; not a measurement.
{"formula": "LaScSi", "space_group": "I4/mmm", "property": "relaxed structure and formation energy", "method": {"name": "r²SCAN", "program": "dft", "known_error": "On alloys and other crystals with few anions or none in our tests, it missed measured formation enthalpies by 0.05 eV per atom and volumes by 1.5% on average."}, "notes": ["A learned potential took the relaxation's first steps, and DFT finished it. No distortion of lower symmetry was looked for, except any that an order of spins or orbitals brings, so the crystal may be unstable against one.", "The hull is built from a list of measured and predicted phases of these elements, in the same method. Most of those were relaxed by a learned potential and then loosely by DFT, which in a few left the potential's cell as it was.", "In our tests the cohesive energies of 22 transition metals missed by 0.4 eV per atom on average, and a compound carries its elements' errors in proportion.", "The states at the Fermi level are averaged over about 0.1 eV.", "Our list of phases has no other structure of this formula, so none was compared.", "r²SCAN can give a metal moments that are too large, or that the real one lacks, and can choose the wrong order."], "structure": {"cell": {"a": 4.352, "c": 16.283}, "sites": [["La", "4e", 0, 0, 0.177], ["Sc", "4c", 0, 0.5, 0], ["Si", "4e", 0, 0, 0.3827]], "relaxed_in": "r²SCAN", "before_relaxation": {"source": "a calculated one from the Materials Project", "space_group": "I4/mmm", "cell": {"a": 4.353, "c": 16.285}, "sites": [["La", "4e", 0, 0, 0.1769], ["Sc", "4c", 0, 0.5, 0], ["Si", "4e", 0, 0, 0.3819]]}}, "values": {"formation_energy_eV_per_atom": -0.699, "energy_above_hull_meV_per_atom": 0, "cohesive_energy_eV_per_atom": 4.91, "band_gap_eV": 0.0, "states_at_fermi_level_per_eV_per_atom": 0.55, "unenhanced_sommerfeld_coefficient_mJ_per_K2_per_mol_of_atoms": 1.29, "density_g_per_cm3": 4.56, "volume_Å3_per_atom": 25.7, "magnetic_order": "ferromagnetic", "kind_of_order_is_decided_in_this_method": true, "net_moment_μB_per_formula_unit": 1.0, "dimensions_of_bonding": 3, "is_polar": false, "nearest_neighbours_Å": {"Sc–Si": 2.9, "La–Si": 3.23}, "neighbours": {"La": "5 Si (4 at 3.23 and 1 at 3.35 Å), 4 Sc at 3.61 Å and 4 La at 3.89 Å", "Sc": "4 Si at 2.90 Å, 4 Sc at 3.08 Å and 4 La at 3.61 Å", "Si": "4 Sc at 2.90 Å and 5 La (4 at 3.23 and 1 at 3.35 Å)"}, "shortest_distances_of_other_pairs_Å": {"Si–Si": 3.82}, "lowest_mixture_of_other_formulas": [{"formula": "Sc5Si3", "space_group": "P6_3/mcm", "share_of_atoms": 0.533, "formation_energy_eV_per_atom": -0.81, "structure_is_from": "the Materials Project"}, {"formula": "La5Si3", "space_group": "I4/mcm", "share_of_atoms": 0.356, "formation_energy_eV_per_atom": -0.676, "structure_is_from": "the Materials Project"}, {"formula": "La", "share_of_atoms": 0.111}], "energy_above_that_mixture_meV_per_atom": -27}, "notes_on_the_results": {"notes": ["The formation energy is relative to double hcp La, hcp Sc (ferromagnetic in r²SCAN, unlike the real metal; the moments lower it by about 40 meV per atom) and diamond Si.", "The relaxed crystal is itself among the listed phases, one from the Materials Project, and the Materials Project or the COD lists a sample in its space group."]}, "run_times": {"relaxation_and_ground_state": ["r²SCAN single point, 12 runs: from 4 s (6 atoms, 400 k-points, light settings) to 77 s (12 atoms, 196 k-points, spin-polarised, light settings) on 4 vCPUs (AMD EPYC), summing to 5.3 min.", "r²SCAN single point, 4 runs (12 atoms, spin-polarised): from 19 s (288 k-points) to 2.2 min (288 k-points, light settings) on 16 vCPUs (AMD EPYC), summing to 4.6 min.", "r²SCAN relaxation, 2 runs (spin-polarised): 17 s (6 atoms, 243 k-points, 6 steps) and 19 s (12 atoms, 144 k-points, 4 steps) on 16 vCPUs (AMD EPYC).", "r²SCAN single point with band energies (6 atoms, 576 k-points, bands at 157 k-points, spin-polarised): 24 s on 16 vCPUs (AMD EPYC).", "Together these used 1.8 vCPU-hours."]}}